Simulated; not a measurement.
{"formula": "Rb4GeSe4", "space_group": "P4_2/nmc", "property": "effective masses", "method": {"name": "r²SCAN+rVV10 without spin–orbit coupling or phonons, as the bare bands' conductivity masses, averaged over each edge's carriers at 300 K", "program": "The DFT code and BoltzTraP2 26.3.1", "known_error": "We have no test on bands as narrow as its holes', whose masses depend strongly on the functional, and whose real carriers often hop as small polarons, while in our tests the electrons' masses of 12 semiconductors were 8% off HSE06's."}, "notes": ["A carrier's mass is the harmonic mean over directions.", "The distance to the next band is the least at one k-point, among the states within 0.1 eV of the edge.", "Spin–orbit coupling splits a degenerate valence top, and can make the holes' density-of-states mass lighter.", "The remaining notes are on the crystal's structure and ground state.", "The gap in r²SCAN+rVV10 is typically 20 to 30% too narrow, by our tests."], "caution": "The crystal's structure or ground state is in some doubt; see the notes after the results.", "values": {"electron_mass_mₑ": 0.47, "electron_masses_by_direction_mₑ": {"in the ab plane": 0.42, "along c": 0.59}, "electron_density_of_states_mass_mₑ": 0.44, "effective_density_of_conduction_states_at_300_K_per_cm3": 7.3e+18, "conduction_bottom_at": "Γ", "distance_to_the_next_conduction_band_eV": 0.13, "hole_mass_mₑ": 7.0, "hole_masses_by_direction_mₑ": {"in the ab plane": 5.3, "along c": 20}, "hole_density_of_states_mass_mₑ": 8.5, "effective_density_of_valence_states_at_300_K_per_cm3": 6.2e+20, "valence_top_at": "Γ", "distance_to_the_next_valence_band_eV": 0.0}, "structure": {"origin_choice": 2, "cell": {"a": 9.482, "c": 7.13}, "sites": [["Rb", "8g", 0.25, 0.024, 0.5877], ["Ge", "2a", 0.75, 0.25, 0.75], ["Se", "8g", 0.25, 0.541, 0.0677]], "relaxed_in": "r²SCAN+rVV10", "starting_structure": "a calculated one from the Alexandria database"}, "ground_state": {"method": "r²SCAN+rVV10", "program": "dft", "energy_above_hull_meV_per_atom": 19, "magnetic_order": "none"}, "notes_on_the_results": {"notes": ["Two bands meet at the valence top, to within 5 meV.", "The remaining notes are on the crystal's structure and ground state.", "The crystal lies 19 meV per atom above another structure of this formula, one built by analogy with a form of K₄GeSe₄, in space group P-43n."]}, "run_times": {"this_property": ["r²SCAN+rVV10 single point with band energies, 6 runs (18 atoms, 16 k-points): from 9 s (bands at 15 k-points) to 81 s (bands at 320 k-points) on 16 vCPUs (Intel Xeon), summing to 4.3 min.", "BoltzTraP2, band interpolation and Boltzmann transport (18 atoms, 12 bands, 247 irreducible k-points): 4 s on 4 vCPUs (AMD EPYC).", "Together these used 69 vCPU-minutes."]}}